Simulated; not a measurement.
{"formula": "Li2CaUSe4", "space_group": "P2/m", "property": "altermagnetism and spin splitting", "method": {"name": "r²SCAN", "program": "dft", "known_error": "Its classing of a given order agreed with a second analysis for all 137 antiferromagnets in our tests, so it is as sure as the calculated order and structure."}, "notes": ["The values leave out spin–orbit coupling.", "The remaining notes are on the crystal's structure and ground state.", "A partly filled 5f shell has several states in r²SCAN, and a calculation can end in one that is up to 0.1 eV per atom above the lowest, with another gap and another ranking of the magnetic orders.", "The moments on uranium are the spins alone, without the orbital moment, which opposes the spin and is usually as large or larger. The real moments on uranium, and their order, may be quite different, or they may vanish.", "r²SCAN puts the filled 5f levels of uranium too high and the empty ones too low, so the real gap may be much wider than r²SCAN's.", "r²SCAN can choose the wrong magnetic order, or give one to a crystal that really has none."], "values": {"is_altermagnet": false, "largest_spin_moment_within_a_sphere_μB": 2.0}, "structure": {"cell": {"a": 6.86, "b": 4.152, "c": 7.112, "beta": 109.73}, "sites": [["Li", "1a", 0, 0, 0], ["Li", "1f", 0, 0.5, 0.5], ["Ca", "1e", 0.5, 0.5, 0], ["U", "1g", 0.5, 0, 0.5], ["Se", "2m", 0.2495, 0, 0.7374], ["Se", "2n", 0.2448, 0.5, 0.256]], "relaxed_in": "r²SCAN", "starting_structure": "a calculated one from the Alexandria database"}, "ground_state": {"method": "r²SCAN", "program": "dft", "energy_above_hull_meV_per_atom": 17, "magnetic_order": "antiferromagnetic"}, "notes_on_the_results": {"notes": ["In the calculated order, spins are parallel out to 4.15 Å, and opposed in all of the U–U pairs at 6.86 Å and in none at 7.11 Å. The real crystal's pattern can be another.", "It isn't an altermagnet, since a translation takes one spin's atoms to the other's, which makes the two spins' bands the same at every k-point. None of the orders that were searched is one."]}}